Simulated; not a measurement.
{"formula": "CaPO3F·2H2O", "space_group": "P-1", "property": "point defect", "of": {"defect": "O vacancy", "site_is_one_of": [["O", "2i", 0.0804, 0.7103, 0.3949], ["O", "2i", 0.2528, 0.1493, 0.967], ["O", "2i", 0.2238, 0.2152, 0.3549], ["O", "2i", 0.2692, 0.6963, 0.0671], ["O", "2i", 0.3601, 0.8678, 0.7162]]}, "method": {"name": "r²SCAN+rVV10 supercell at one k-point, searched from several starting structures in PBEsol, corrected for its size, and set against HSE06's band edges", "program": "VASP 6.6.1, with our DFT code for the band edges and the permittivity, and pydefect 0.10.1 for the correction", "known_error": "Seven anion vacancies' levels were 0.6 eV from measured ones on average; formation energies were 0.5 eV off for Schottky and Frenkel pairs, nearly all in halides, and a like calculation of neutral oxygen vacancies was 0.8 eV off."}, "notes": ["The remaining notes are on the crystal's structure and ground state.", "The gap in r²SCAN+rVV10 is typically 20 to 30% too narrow, by our tests."], "caution": "Some of these results are doubtful; see the notes after them.", "values": {"stable_charges": null, "transition_levels": null, "formation_energy_with_fermi_level_at_valence_band_top_eV": null, "formation_energy_with_fermi_level_in_mid_gap_eV": null}, "structure": {"cell": {"a": 5.702, "b": 5.96, "c": 8.252, "alpha": 109.26, "beta": 92.33, "gamma": 113.85}, "sites": [["Ca", "2i", 0.0251, 0.3282, 0.1493], ["H", "2i", 0.1129, 0.8656, 0.3668], ["H", "2i", 0.1937, 0.7764, 0.5101], ["H", "2i", 0.2255, 0.2943, 0.4785], ["H", "2i", 0.394, 0.2122, 0.3395], ["P", "2i", 0.4445, 0.1494, 0.8469], ["O", "2i", 0.0804, 0.7103, 0.3949], ["O", "2i", 0.2528, 0.1493, 0.967], ["O", "2i", 0.2238, 0.2152, 0.3549], ["O", "2i", 0.2692, 0.6963, 0.0671], ["O", "2i", 0.3601, 0.8678, 0.7162], ["F", "2i", 0.4128, 0.3066, 0.7306]], "relaxed_in": "r²SCAN+rVV10", "starting_structure": "a measured one from the Crystallography Open Database"}, "ground_state": {"method": "r²SCAN+rVV10", "program": "our DFT code", "energy_above_hull_meV_per_atom": 27, "magnetic_order": "none"}, "notes_on_the_results": {"notes": ["Charges from +2 to 0 were calculated, in a supercell of 96 atoms whose images lie 9.8 Å apart. There, at one mean-value k-point, away from Γ, VASP relaxed six defect structures with PBEsol, and then, with r²SCAN+rVV10, the best at each charge that the defect held. A relaxation stops, often at its first step in the second functional, once it is predicted to gain under 4 meV more in the first or 8 meV in the second, and that gain is counted. One that runs out of steps may have up to 50 meV left. The size correction (after Kumagai and Oba) uses a static permittivity of 4.7 to 6.6 by axis. Of the five sites that O has, only three were calculated.", "The band edges are HSE06's, by our DFT code, 7.2 eV apart. Aligned by the mean electrostatic potential, HSE06's valence-band top lies 0.81 eV below r²SCAN+rVV10's, and its conduction-band bottom 0.47 eV above r²SCAN+rVV10's, whose gap is 5.92 eV with the supercell's settings. Unless it is said below, a deep level stays put while those edges move, so its depth changes by that edge's shift.", "The defect's levels aren't settled, since at a charge of +2 the whole cell rearranged.", "The study goes on without counting those runs of the defect, so none of the numbers below is settled. That leaves no calculated state at a charge of +2, though one there may be stable. It may lie far lower, so any formation energy below may be far too high, and any charge beyond those that were calculated is a guess. As the Fermi level rises through the gap, the defect's charge goes from +1 to 0. (+1/0) lies 2.24 eV above the valence-band top and 4.96 eV below the conduction-band bottom.", "At a charge of +1, with one unpaired electron and 85% of the atoms' spin on one P and two O, its nearest P (at first 1.51 Å away) moves by under 0.05 Å on average. At a charge of 0, its nearest P (at first 1.51 Å away) moves about 0.25 Å inwards.", "Formation energy, not settled: 3.01 eV with the Fermi level in mid-gap (0.77 eV at the valence-band top and 3.01 eV at the conduction-band bottom), under the conditions of growth that favour the defect most, with a chemical potential, counted from the element at 0 K, of −1.78 eV for O, in equilibrium with H₂ gas at 1000 K and 1 bar and solid H₂O from the Materials Project. Under the conditions that favour it least, it costs 0.68 eV more. These energies put the crystal 27 meV per atom above its competing phases of other formulas, which is within the functional's error, so it is taken as level with them, which narrows the chemical potentials' range or fixes them.", "At a charge of +1 the defect can capture an electron from the conduction-band bottom, which frees 4.96 eV. Its luminescence isn't settled, since its levels aren't, so these numbers are only for information. The atoms then move, by 3.4 amu^½ Å in mass-weighted distance, and give 1.85 eV to phonons, so the emission peaks at 3.11 eV. Of that relaxation, 0.49 eV is the correction for the cell's size, mostly for the ions' polarisation beyond it. The motion and its forces are only those within the cell. By the forces that set off that motion, the phonons' mean energy is 87 meV, and so the Huang–Rhys factor is 21. That makes the band 0.95 eV wide at half its height in the cold, and 0.98 eV at 300 K. The two states' parabolas cross 1.3 eV up, which is the classical barrier to capture without light. Any error in HSE06's gap passes into these energies.", "At a charge of +2 at least one starting structure didn't settle, or rearranged the whole cell, and is left out. It didn't settle on every site, so a lower one may have been missed. No run was made at a negative charge, since the search stops where PBEsol shows no level of the defect's own for more electrons, so such a state isn't ruled out.", "These further numbers aren't settled. A state at a charge of +2 isn't counted, since the whole cell rearranged. If it is counted, then by r²SCAN+rVV10's own states, at +2, +1 and 0, (+2/0) lies 3.13 eV above the valence-band top.", "The remaining notes are on the crystal's structure and ground state.", "Its volume ends 5% smaller than in the measured structure from which it began. The calculation leaves out thermal and zero-point expansion."]}, "run_times": {"this_property": ["Our DFT code, r²SCAN single point (24 atoms, 48 k-points): 14 s on 4 vCPUs (AMD EPYC).", "Our DFT code, r²SCAN single point (24 atoms, 168 k-points): 15 s on 16 vCPUs (AMD EPYC).", "Our DFT code, r²SCAN single point with band energies, 2 runs (24 atoms, 48 k-points): 7 s (bands at 30 k-points) and 15 s (bands at 176 k-points) on 16 vCPUs (AMD EPYC).", "Our DFT code, HSE06 single point with band energies (24 atoms, 24 k-points, bands at 2 k-points): 52 s on 16 vCPUs (AMD EPYC).", "Our DFT code, r²SCAN single point with band energies (24 atoms, 90 k-points, bands at 4 k-points): 7 s on 16 vCPUs (AMD EPYC).", "Our DFT code, r²SCAN DFPT Γ-point phonons, permittivity and Born charges with their ground state (24 atoms, 48 k-points, further k-points of its own for the field's response): 41 s on 16 vCPUs (AMD EPYC).", "pydefect, finite-size charge corrections, 9 runs: 2 to 5 s each on 4 vCPUs, summing to 25 s.", "Its runs, timed or not, include those on the perfect crystal, and any on an element, but not those behind its hull of competing phases."]}}